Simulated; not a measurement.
{"material": "amorphous Ge₃₀Te₄₀Se₃₀", "nominal_atomic_percent": {"Ge": 30.0, "Se": 30.0, "Te": 40.0}, "how_its_cells_were_made": "A learned potential (a NEP) cooled 6 melts of about 100 atoms (starting temperature 1200 K) at 0.7 K/ps, under 0.3 GPa, and another, PET-MAD, annealed them. VASP, in r²SCAN+rVV10 without spin, then relaxed each glass's atoms and volume at 0 K. The melts were cooled under a load, which was chosen to bring six trial glasses near their measured densities. So fast a quench leaves more disorder than a real glass has, and the composition may really crystallise or unmix.", "cell": "Number 3 of 6. One cell's values scatter about the glass's.", "atoms_in_the_cell": {"Ge": 30, "Se": 30, "Te": 40}, "structure": {"method": "A learned potential's quench, last relaxed in r²SCAN+rVV10 by our DFT code.", "cubic_cell_side_angstrom": 14.869, "positions_angstrom": {"Ge": [[14.44, 8.26, 4.3], [2.81, 7.23, 10.4], [9.08, 11.24, 0.11], [7.65, 2.45, 12.45], [0.61, 10.51, 2.44], [2.54, 2.95, 12.86], [5.27, 11.85, 8.19], [12.24, 7.06, 7.39], [1.86, 12.74, 0.33], [13.91, 12.42, 10.2], [9.32, 6.1, 4.42], [8.59, 12.09, 4.75], [10.3, 4.25, 10.7], [2.51, 0.56, 6.25], [0.84, 6.81, 7.28], [4.52, 8.14, 13.56], [8.67, 0.29, 14.5], [9.22, 7.8, 10.06], [4.39, 13.1, 5.1], [7.96, 10.11, 7.59], [5.85, 9.49, 3.9], [0.34, 8.93, 10.1], [10.75, 14.18, 2.74], [5.68, 7.41, 0.83], [6.7, 10.21, 11.46], [5.0, 4.02, 10.2], [6.74, 4.64, 2.73], [10.83, 0.28, 6.33], [2.43, 6.0, 0.35], [9.11, 4.6, 8.38]], "Se": [[7.56, 13.19, 0.15], [13.55, 10.22, 11.11], [9.9, 9.77, 8.89], [2.61, 9.62, 10.3], [14.02, 5.26, 7.65], [14.74, 8.97, 7.77], [7.65, 6.51, 8.81], [8.47, 4.67, 12.24], [6.8, 6.09, 4.59], [10.76, 0.59, 0.75], [0.54, 6.74, 10.98], [10.58, 5.15, 6.57], [3.06, 6.44, 8.15], [4.83, 6.73, 11.61], [7.14, 2.08, 14.77], [1.36, 6.84, 4.96], [4.92, 0.2, 6.33], [7.45, 12.47, 7.31], [12.27, 7.85, 4.93], [6.04, 1.86, 10.85], [2.48, 3.53, 10.6], [3.71, 11.29, 6.52], [14.66, 8.32, 1.9], [9.3, 0.72, 12.24], [7.11, 5.54, 0.54], [7.03, 9.13, 1.74], [2.19, 8.03, 14.01], [0.18, 10.53, 4.76], [3.82, 4.28, 14.37], [5.02, 10.43, 13.13]], "Te": [[1.78, 3.04, 5.8], [12.62, 3.62, 12.09], [8.42, 8.55, 12.45], [11.1, 11.96, 13.34], [12.52, 9.93, 14.57], [0.01, 5.09, 0.73], [11.38, 7.41, 13.97], [1.93, 11.81, 12.82], [8.91, 0.09, 4.51], [8.31, 9.16, 5.2], [11.35, 6.76, 1.82], [11.65, 12.68, 6.88], [13.21, 14.72, 3.55], [10.92, 4.1, 1.24], [12.42, 1.96, 5.15], [14.21, 12.41, 1.17], [10.45, 11.59, 2.6], [5.8, 9.35, 8.96], [13.2, 1.51, 8.52], [7.62, 2.73, 7.29], [3.79, 6.7, 2.47], [11.45, 6.6, 10.49], [7.29, 12.71, 11.13], [5.32, 2.47, 3.15], [2.07, 13.81, 4.18], [1.7, 0.07, 8.76], [6.19, 12.27, 3.37], [12.73, 1.03, 11.2], [3.79, 0.68, 13.13], [3.05, 0.13, 0.83], [11.37, 12.93, 9.59], [4.75, 13.31, 10.26], [2.66, 3.04, 3.2], [3.08, 10.98, 1.85], [4.99, 3.5, 7.51], [10.33, 1.54, 8.51], [9.14, 3.53, 3.25], [0.14, 2.78, 14.04], [0.75, 12.37, 8.24], [0.21, 13.89, 12.09]]}}, "density": {"method": "The volume that VASP's r²SCAN+rVV10 gave after the learned potential's quench.", "known_error": "It was about 4% under the measured density in 32 chalcogenide glasses and films.", "g_per_cm3": 4.88}, "thermal_conductivity": {"method": "Calculated by the harmonic theory of Allen and Feldman, in r²SCAN+rVV10 without spin, by our plane-wave PAW DFT code. That relaxed the cell's atoms again at its volume, to 0.003 eV/Å, and found its force constants by perturbation theory, at 300 eV and Γ. They were interpolated to 4×4×4 wavevectors, with the long-ranged forces of the Born charges. A mode's diffusivity sums its couplings to the others by the heat flux, and we gave that sum's delta function a Gaussian's standard deviation of 0.33 meV, which is four spacings of the lower half of the modes. The modes have Bose–Einstein statistics, and the structure is frozen at every temperature. Anharmonicity, the long free paths of sound waves, any electrons' heat and a film's interfaces are left out.", "known_error": "It usually reads low, and it failed its check on changes. For about 35 chalcogenide glasses and films at room temperature, it gave a median of about 0.75 of the measured value, and 0.6 to 1.15 for eight in ten. Most bulk selenides read about 0.7, as did Ge₂Sb₂Te₅, the best-measured film, while one laboratory's films and two Te-rich glasses mostly read high. It followed the changes among bulk Ge–Ga–Se glasses, but among like tellurides it did worse than assuming none. Other temperatures are unchecked, and many such glasses soften or crystallise below 600 K.", "at_300_k_w_per_m_k": 0.127, "along_x_y_and_z_at_300_k_w_per_m_k": [0.11, 0.119, 0.151], "by_temperature_w_per_m_k": {"100 K": 0.119, "150 K": 0.123, "200 K": 0.125, "250 K": 0.126, "300 K": 0.127, "400 K": 0.128, "500 K": 0.128, "600 K": 0.128}}, "dielectric_response": {"method": "Perturbation theory in r²SCAN+rVV10 by our DFT code, on one shifted k-point, with the ions' part from the harmonic modes at Γ. One soft mode can dominate that part in a cell.", "known_error": "These weren't checked against measurements, and defect levels in a quenched cell's gap can inflate them. In 99 chalcogenide cells the electronic constant was a median 6% above that of a method in VASP, and the static one 9%. In this cell, the program warned that the k-points may be too few for this response.", "electronic_dielectric_constant": 10.9, "static_dielectric_constant": 16.9, "mean_born_charges_e": {"Ge": 2.31, "Se": -1.63, "Te": -0.51}}, "run_times": ["r²SCAN+rVV10 relaxation, perturbation theory with a field and Allen–Feldman sums in our DFT code (100 atoms): 2,594 s on 16 vCPUs (AMD EPYC)."]}